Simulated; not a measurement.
{"formula": "Co2C", "space_group": "Pnnm", "property": "vacancy", "of": {"defect": "C vacancy", "charge": 0}, "method": {"name": "r²SCAN supercell, relaxed in a fixed cell", "program": "dft", "known_error": "In 25 pure metals the vacancy's energy was 0.3 eV from the measured one on average and up to 1.1 eV off; no alloy or metallic compound was checked, and of magnetic compounds only two oxides, whose O vacancies were 0.3 and 0.9 eV too high."}, "notes": ["It is in an antiferromagnetic supercell of 96 atoms that repeats every 10.3 Å.", "The remaining notes are on the crystal's structure and ground state.", "r²SCAN puts the magnetic metals Cr, Fe and Co too low in energy beside many of their compounds, so one that has been made can seem unstable, most of all where that element is among its competing phases.", "r²SCAN can give a metal moments that are too large, or that the real one lacks, and can choose the wrong order."], "caution": "Some of these results are doubtful; see the notes after them.", "structure": {"cell": {"a": 4.293, "b": 4.41, "c": 2.855}, "sites": [["Co", "4g", 0.2591, 0.3469, 0], ["C", "2a", 0, 0, 0]], "relaxed_in": "r²SCAN", "starting_structure": "a measured one from the Crystallography Open Database"}, "values": {"formation_energy_with_its_atom_put_in_its_element_eV": 0.41, "the_same_with_no_atom_moved_eV": 0.63, "element_as": "graphite (space group P6_3/mmc)", "change_of_net_moment_muB": 0.0}, "ground_state": {"method": "r²SCAN", "program": "dft", "energy_above_hull_meV_per_atom": 251, "magnetic_order": "antiferromagnetic"}, "notes_on_the_results": {"notes": ["Relaxing moves the nearest atoms: 6 Co by 0.06 Å inwards on average.", "A learned potential (PET-OMat) gave DFT its first guess, and found no other low minimum by pushing the atoms around this vacancy.", "The crystal lies above a mixture that has elemental C, so C's chemical potential in it may be above the element's, which would raise the energy by as much."]}, "run_times": {"this_property": ["The learned potential PET-OMat, relaxations of a supercell with a vacancy (95 atoms, 1 defect position): 79 s on 16 vCPUs (AMD EPYC).", "r²SCAN relaxation in a fixed cell, 2 runs (3×3×3 k-mesh, spin-polarised, 5 steps): 5.5 min (96 atoms) and 6.5 min (95 atoms) on 16 vCPUs (AMD EPYC).", "r²SCAN single point, 2 runs (spin-polarised): 17 s (6 atoms, 3,072 k-points) and 4.6 min (95 atoms, 3×3×3 k-mesh) on 16 vCPUs (AMD EPYC).", "r²SCAN single point (6 atoms, 432 k-points, spin-polarised): 15 s on 4 vCPUs (AMD EPYC).", "r²SCAN single point (95 atoms, 192 k-points, spin-polarised): 15 min on 32 vCPUs (Intel Xeon).", "Together these used 13 vCPU-hours.", "Its runs, timed or not, include those on the perfect crystal, but not any shared ones behind its element's energy."]}}